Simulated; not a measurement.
{"formula": "Ba8Zr3Sb4O24", "space_group": "I4/mmm", "property": "elastic stiffness", "method": {"name": "r²SCAN, from the stresses under strains of about 1% with the atoms relaxed, at 0 K", "program": "dft", "known_error": "In our tests of r²SCAN on semiconductors and insulators without moments, the bulk modulus was typically 6% from the measured one (167 crystals), and the shear modulus 4%, mostly too high (57)."}, "notes": ["The constants are the independent ones, in Voigt's notation, with x along a and y in the plane of a and b.", "The first three moduli are a polycrystal's, as Hill's means of Reuss's and Voigt's bounds, and they give the sound speeds and the Debye temperature. The hydrostatic bulk modulus is a single crystal's, in the limit of zero pressure. The minimum conductivity is Cahill's estimate of what vibrations alone would carry in the same solid fully disordered, at high temperature, and isn't the crystal's.", "An elastically stable crystal can still have unstable vibrations.", "The values leave out spin–orbit coupling.", "The remaining notes are on the crystal's structure and ground state.", "The gap in r²SCAN is typically 20 to 30% too narrow, by our tests."], "structure": {"cell": {"a": 8.278, "c": 16.678}, "sites": [["Ba", "16m", 0.2332, 0.2332, 0.3819], ["Zr", "2a", 0, 0, 0], ["Zr", "4d", 0, 0.5, 0.25], ["Sb", "4c", 0, 0.5, 0], ["Sb", "4e", 0, 0, 0.2426], ["O", "4e", 0, 0, 0.1251], ["O", "4e", 0, 0, 0.3576], ["O", "8g", 0, 0.5, 0.1237], ["O", "8i", 0.2528, 0, 0], ["O", "8j", 0.2295, 0.5, 0], ["O", "16n", 0, 0.2458, 0.2438]], "relaxed_in": "r²SCAN", "starting_structure": "a calculated one from the Materials Project"}, "values": {"bulk_modulus_GPa": 138, "shear_modulus_GPa": 86.0, "young_modulus_GPa": 214, "poisson_ratio": 0.24, "elastically_stable": true, "elastic_constants_GPa": {"C11": 260, "C12": 78.4, "C13": 79.1, "C33": 251, "C44": 83.5, "C66": 84.8}, "density_g_per_cm3": 6.52, "hydrostatic_bulk_modulus_GPa": 138, "bulk_modulus_bounds_GPa": [138, 138], "shear_modulus_bounds_GPa": [85.9, 86.0], "universal_anisotropy_index": 0.01, "bulk_over_shear_modulus": 1.61, "young_moduli_along_x_y_z_GPa": [223, 223, 214], "linear_compressibilities_along_x_y_z_per_TPa": [2.37, 2.37, 2.49], "longitudinal_sound_speed_km_per_s": 6.23, "transverse_sound_speed_km_per_s": 3.63, "mean_sound_speed_km_per_s": 4.03, "debye_temperature_K": 490, "minimum_lattice_thermal_conductivity_W_per_m_K": 1.3}, "ground_state": {"method": "r²SCAN", "program": "dft", "energy_above_hull_meV_per_atom": 0, "magnetic_order": "none"}, "run_times": {"this_property": ["r²SCAN relaxation in a fixed cell for the elastic constants, 4 runs (39 atoms, 32 k-points): from 12 s (3 steps) to 69 s (5 steps) on 16 vCPUs, summing to 2.5 min.", "r²SCAN relaxation in a fixed cell for the elastic constants (39 atoms, 32 k-points, 5 steps): 81 s on 4 vCPUs (Intel Xeon Platinum 8488C).", "Together these used 45 vCPU-minutes."]}}